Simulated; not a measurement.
{"series": "Ions by the loss of X from HfCl2X2, in the gas", "what_changes": "the ligand X", "about": "These values are gathered from the members' own records, and the series may have further members that aren't given here. A pair of members is compared in the methods that have both. The methods disagree on it if two put it in opposite orders, each by more than any stated margin, and it's otherwise too close to tell if one is within that margin. Signs are counted likewise. A percentage is null where the mean size is within the margin. Agreement between methods doesn't show that they're right.", "quantities": [{"quantity": "the threshold at 0 K of dissociative attachment, with the electron on what is lost, in eV", "methods_and_checks": ["A threshold is the least energy that an electron has to bring for the parts at rest, with no barrier or resonance calculated, and a negative one means that the step gives out energy. Single points in PySCF, in a triple-zeta basis with diffuse functions (quadruple zeta for CCSD(T)), on ωB97X-D3(BJ) structures, with a shared spin–orbit shift and, unless the value is vertical, zero-point energy. A member may never have been made. Each ion has the lowest form that any start reached. Other isomers weren't searched for, and may lie lower. Thresholds of attachment aren't checked against measurements."], "members": [{"member": "e⁻ + HfCp2Cl2 → HfCpCl2 + Cp⁻ (X = Cp)", "ωB97M-V": 2.23, "PBE0-D3(BJ)": 2.14, "r²SCAN-D4": 2.03, "B2GP-PLYP-D3(BJ)": 2.34}, {"member": "e⁻ + HfH2Cl2 → HfHCl2 + H⁻ (X = H)", "ωB97M-V": 2.56, "PBE0-D3(BJ)": 2.59, "r²SCAN-D4": 2.53, "B2GP-PLYP-D3(BJ)": 2.72, "CCSD(T)": 2.58}, {"member": "e⁻ + HfF2Cl2 → HfFCl2 + F⁻ (X = F)", "ωB97M-V": 3.55, "PBE0-D3(BJ)": 3.51, "r²SCAN-D4": 3.59, "B2GP-PLYP-D3(BJ)": 3.52, "CCSD(T)": 3.55}, {"member": "e⁻ + HfCl2Br2 → HfCl2Br + Br⁻ (X = Br)", "ωB97M-V": 1.21, "PBE0-D3(BJ)": 1.25, "r²SCAN-D4": 1.24, "B2GP-PLYP-D3(BJ)": 1.38, "CCSD(T)": 1.24}, {"member": "e⁻ + HfCl2(NH2)2 → HfCl2(NH2) + NH2⁻ (X = NH2, amido)", "ωB97M-V": 3.96, "PBE0-D3(BJ)": 3.95, "r²SCAN-D4": 3.9, "B2GP-PLYP-D3(BJ)": 3.98, "CCSD(T)": 3.86}, {"member": "e⁻ + HfCl2(NMe2)2 → HfCl2(NMe2) + NMe2⁻ (X = NMe2, dimethylamido)", "ωB97M-V": 3.69, "PBE0-D3(BJ)": 3.61, "r²SCAN-D4": 3.53, "B2GP-PLYP-D3(BJ)": 3.79}, {"member": "e⁻ + HfCl2(OH)2 → HfCl2(OH) + OH⁻ (X = OH, hydroxo)", "ωB97M-V": 4.04, "PBE0-D3(BJ)": 4.0, "r²SCAN-D4": 4.01, "B2GP-PLYP-D3(BJ)": 4.03, "CCSD(T)": 3.98}, {"member": "e⁻ + HfCl2(OMe)2 → HfCl2(OMe) + OCH3⁻ (X = OMe, methoxo)", "ωB97M-V": 3.77, "PBE0-D3(BJ)": 3.68, "r²SCAN-D4": 3.66, "B2GP-PLYP-D3(BJ)": 3.85, "CCSD(T)": 3.8}], "agreement": {"margin": 0.05, "all methods": {"on_each_member's_sign": {"agree": 8, "disagree": 0}, "on_each_pair's_order": {"agree": 26, "disagree": 1, "too_close_to_tell": 1}}, "PBE0-D3(BJ) against ωB97M-V": {"on_each_member's_sign": {"agree": 8, "disagree": 0}, "on_each_pair's_order": {"agree": 27, "disagree": 0, "too_close_to_tell": 1}, "mean_difference": -0.035, "mean_absolute_difference_as_percent_of_the_mean_size": 1.7, "mean_absolute_difference_in_changes_between_members_as_percent_of_their_mean_size": 5.3}, "r²SCAN-D4 against ωB97M-V": {"on_each_member's_sign": {"agree": 8, "disagree": 0}, "on_each_pair's_order": {"agree": 27, "disagree": 1}, "mean_difference": -0.065, "mean_absolute_difference_as_percent_of_the_mean_size": 2.6, "mean_absolute_difference_in_changes_between_members_as_percent_of_their_mean_size": 9.0}, "B2GP-PLYP-D3(BJ) against ωB97M-V": {"on_each_member's_sign": {"agree": 8, "disagree": 0}, "on_each_pair's_order": {"agree": 27, "disagree": 0, "too_close_to_tell": 1}, "mean_difference": 0.075, "mean_absolute_difference_as_percent_of_the_mean_size": 2.7, "mean_absolute_difference_in_changes_between_members_as_percent_of_their_mean_size": 7.9}, "CCSD(T) against ωB97M-V": {"on_each_member's_sign": {"agree": 6, "disagree": 0}, "on_each_pair's_order": {"agree": 15, "disagree": 0}, "mean_difference": -0.0133, "mean_absolute_difference_as_percent_of_the_mean_size": 1.3, "mean_absolute_difference_in_changes_between_members_as_percent_of_their_mean_size": 5.1}}}, {"quantity": "the threshold at 0 K of dissociative ionisation, in eV", "methods_and_checks": ["A threshold is the least energy that an electron has to bring for the parts at rest, with no barrier or resonance calculated, and a negative one means that the step gives out energy. Single points in PySCF, in a triple-zeta basis with diffuse functions (quadruple zeta for CCSD(T)), on ωB97X-D3(BJ) structures, with a shared spin–orbit shift and, unless the value is vertical, zero-point energy. A member may never have been made. Each ion has the lowest form that any start reached. Other isomers weren't searched for, and may lie lower. The check that follows covers only the members that are marked as within it. On 16 measured thresholds of dissociative ionisation (of halomethanes, three hydrides and three carbonyls), ωB97M-V is off by a mean of 0.25 eV (2.1%), which passes the limit of 3% that was set beforehand, as do its trends."], "members": [{"member": "e⁻ + HfCp2Cl2 → HfCpCl2⁺ + Cp + 2 e⁻ (X = Cp)", "ωB97M-V": 10.73, "PBE0-D3(BJ)": 10.6, "r²SCAN-D4": 10.53, "B2GP-PLYP-D3(BJ)": 10.89}, {"member": "e⁻ + HfH2Cl2 → HfHCl2⁺ + H + 2 e⁻ (X = H)", "ωB97M-V": 10.9, "PBE0-D3(BJ)": 10.72, "r²SCAN-D4": 10.79, "B2GP-PLYP-D3(BJ)": 10.79, "CCSD(T)": 10.89}, {"member": "e⁻ + HfF2Cl2 → HfFCl2⁺ + F + 2 e⁻ (X = F)", "ωB97M-V": 14.74, "PBE0-D3(BJ)": 14.58, "r²SCAN-D4": 14.75, "B2GP-PLYP-D3(BJ)": 14.74, "CCSD(T)": 14.78}, {"member": "e⁻ + HfCl2Br2 → HfCl2Br⁺ + Br + 2 e⁻ (X = Br)", "ωB97M-V": 12.16, "PBE0-D3(BJ)": 12.19, "r²SCAN-D4": 12.28, "B2GP-PLYP-D3(BJ)": 12.28, "CCSD(T)": 12.23}, {"member": "e⁻ + HfCl2(NH2)2 → HfCl2(NH2)⁺ + NH2 + 2 e⁻ (X = NH2, amido)", "ωB97M-V": 11.72, "PBE0-D3(BJ)": 11.58, "r²SCAN-D4": 11.55, "B2GP-PLYP-D3(BJ)": 11.71, "CCSD(T)": 11.71}, {"member": "e⁻ + HfCl2(NMe2)2 → HfCl2(NMe2)⁺ + NMe2 + 2 e⁻ (X = NMe2, dimethylamido)", "ωB97M-V": 10.96, "PBE0-D3(BJ)": 10.81, "r²SCAN-D4": 10.76, "B2GP-PLYP-D3(BJ)": 11.01}, {"member": "e⁻ + HfCl2(OH)2 → HfCl2(OH)⁺ + OH + 2 e⁻ (X = OH, hydroxo)", "ωB97M-V": 13.08, "PBE0-D3(BJ)": 12.91, "r²SCAN-D4": 12.98, "B2GP-PLYP-D3(BJ)": 13.1, "CCSD(T)": 13.13}, {"member": "e⁻ + HfCl2(OMe)2 → HfCl2(OMe)⁺ + OCH3 + 2 e⁻ (X = OMe, methoxo)", "ωB97M-V": 12.35, "PBE0-D3(BJ)": 12.17, "r²SCAN-D4": 12.18, "B2GP-PLYP-D3(BJ)": 12.43, "CCSD(T)": 12.48}], "agreement": {"margin": 0.05, "all methods": {"on_each_member's_sign": {"agree": 8, "disagree": 0}, "on_each_pair's_order": {"agree": 25, "disagree": 2, "too_close_to_tell": 1}}, "PBE0-D3(BJ) against ωB97M-V": {"on_each_member's_sign": {"agree": 8, "disagree": 0}, "on_each_pair's_order": {"agree": 27, "disagree": 0, "too_close_to_tell": 1}, "mean_difference": -0.135, "mean_absolute_difference_as_percent_of_the_mean_size": 1.2, "mean_absolute_difference_in_changes_between_members_as_percent_of_their_mean_size": 4.2}, "r²SCAN-D4 against ωB97M-V": {"on_each_member's_sign": {"agree": 8, "disagree": 0}, "on_each_pair's_order": {"agree": 26, "disagree": 1, "too_close_to_tell": 1}, "mean_difference": -0.103, "mean_absolute_difference_as_percent_of_the_mean_size": 1.1, "mean_absolute_difference_in_changes_between_members_as_percent_of_their_mean_size": 8.2}, "B2GP-PLYP-D3(BJ) against ωB97M-V": {"on_each_member's_sign": {"agree": 8, "disagree": 0}, "on_each_pair's_order": {"agree": 27, "disagree": 1}, "mean_difference": 0.0387, "mean_absolute_difference_as_percent_of_the_mean_size": 0.6, "mean_absolute_difference_in_changes_between_members_as_percent_of_their_mean_size": 6.4}, "CCSD(T) against ωB97M-V": {"on_each_member's_sign": {"agree": 6, "disagree": 0}, "on_each_pair's_order": {"agree": 15, "disagree": 0}, "mean_difference": 0.045, "mean_absolute_difference_as_percent_of_the_mean_size": 0.4, "mean_absolute_difference_in_changes_between_members_as_percent_of_their_mean_size": 4.0}}}, {"quantity": "the threshold at 0 K of dissociative attachment, with the electron on what remains, in eV", "methods_and_checks": ["A threshold is the least energy that an electron has to bring for the parts at rest, with no barrier or resonance calculated, and a negative one means that the step gives out energy. Single points in PySCF, in a triple-zeta basis with diffuse functions (quadruple zeta for CCSD(T)), on ωB97X-D3(BJ) structures, with a shared spin–orbit shift and, unless the value is vertical, zero-point energy. A member may never have been made. Each ion has the lowest form that any start reached. Other isomers weren't searched for, and may lie lower. Thresholds of attachment aren't checked against measurements."], "members": [{"member": "e⁻ + HfCp2Cl2 → HfCpCl2⁻ + Cp (X = Cp)", "note": "The methods disagree on the spin of HfCpCl2⁻: the triplet is lower in r²SCAN-D4, by up to 0.02 eV. The relaxed HfCpCl2⁻ is taken as the singlet in every method.", "ωB97M-V": 3.29, "PBE0-D3(BJ)": 3.19, "r²SCAN-D4": 3.05, "B2GP-PLYP-D3(BJ)": 3.4}, {"member": "e⁻ + HfH2Cl2 → HfHCl2⁻ + H (X = H)", "ωB97M-V": 2.28, "PBE0-D3(BJ)": 2.16, "r²SCAN-D4": 2.16, "B2GP-PLYP-D3(BJ)": 2.17, "CCSD(T)": 2.11}, {"member": "e⁻ + HfF2Cl2 → HfFCl2⁻ + F (X = F)", "ωB97M-V": 5.54, "PBE0-D3(BJ)": 5.53, "r²SCAN-D4": 5.78, "B2GP-PLYP-D3(BJ)": 5.55, "CCSD(T)": 5.46}, {"member": "e⁻ + HfCl2Br2 → HfCl2Br⁻ + Br (X = Br)", "ωB97M-V": 3.09, "PBE0-D3(BJ)": 3.3, "r²SCAN-D4": 3.46, "B2GP-PLYP-D3(BJ)": 3.27, "CCSD(T)": 3.04}, {"member": "e⁻ + HfCl2(NH2)2 → HfCl2(NH2)⁻ + NH2 (X = NH2, amido)", "ωB97M-V": 3.69, "PBE0-D3(BJ)": 3.67, "r²SCAN-D4": 3.69, "B2GP-PLYP-D3(BJ)": 3.65, "CCSD(T)": 3.49}, {"member": "e⁻ + HfCl2(NMe2)2 → HfCl2(NMe2)⁻ + NMe2 (X = NMe2, dimethylamido)", "ωB97M-V": 3.3, "PBE0-D3(BJ)": 3.29, "r²SCAN-D4": 3.29, "B2GP-PLYP-D3(BJ)": 3.41}, {"member": "e⁻ + HfCl2(OH)2 → HfCl2(OH)⁻ + OH (X = OH, hydroxo)", "ωB97M-V": 4.7, "PBE0-D3(BJ)": 4.62, "r²SCAN-D4": 4.74, "B2GP-PLYP-D3(BJ)": 4.7, "CCSD(T)": 4.59}, {"member": "e⁻ + HfCl2(OMe)2 → HfCl2(OMe)⁻ + OCH3 (X = OMe, methoxo)", "ωB97M-V": 4.28, "PBE0-D3(BJ)": 4.22, "r²SCAN-D4": 4.3, "B2GP-PLYP-D3(BJ)": 4.4, "CCSD(T)": 4.27}], "agreement": {"margin": 0.05, "all methods": {"on_each_member's_sign": {"agree": 8, "disagree": 0}, "on_each_pair's_order": {"agree": 25, "disagree": 2, "too_close_to_tell": 1}}, "PBE0-D3(BJ) against ωB97M-V": {"on_each_member's_sign": {"agree": 8, "disagree": 0}, "on_each_pair's_order": {"agree": 25, "disagree": 1, "too_close_to_tell": 2}, "mean_difference": -0.0237, "mean_absolute_difference_as_percent_of_the_mean_size": 2.0, "mean_absolute_difference_in_changes_between_members_as_percent_of_their_mean_size": 8.8}, "r²SCAN-D4 against ωB97M-V": {"on_each_member's_sign": {"agree": 8, "disagree": 0}, "on_each_pair's_order": {"agree": 25, "disagree": 2, "too_close_to_tell": 1}, "mean_difference": 0.0375, "mean_absolute_difference_as_percent_of_the_mean_size": 3.4, "mean_absolute_difference_in_changes_between_members_as_percent_of_their_mean_size": 18.2}, "B2GP-PLYP-D3(BJ) against ωB97M-V": {"on_each_member's_sign": {"agree": 8, "disagree": 0}, "on_each_pair's_order": {"agree": 27, "disagree": 0, "too_close_to_tell": 1}, "mean_difference": 0.0475, "mean_absolute_difference_as_percent_of_the_mean_size": 2.3, "mean_absolute_difference_in_changes_between_members_as_percent_of_their_mean_size": 9.5}, "CCSD(T) against ωB97M-V": {"on_each_member's_sign": {"agree": 6, "disagree": 0}, "on_each_pair's_order": {"agree": 15, "disagree": 0}, "mean_difference": -0.103, "mean_absolute_difference_as_percent_of_the_mean_size": 2.6, "mean_absolute_difference_in_changes_between_members_as_percent_of_their_mean_size": 6.2}}}]}